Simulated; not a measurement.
{"formula": "TiCoGe", "space_group": "P-62m", "property": "altermagnetism and spin splitting", "method": {"name": "r²SCAN", "program": "dft", "known_error": "Its classing of a given order agreed with a second analysis for all 137 antiferromagnets in our tests, so it is as sure as the calculated order and structure."}, "notes": ["The remaining notes are on the crystal's structure and ground state.", "r²SCAN can give a metal moments that are too large, or that the real one lacks, and can choose the wrong order."], "values": {"is_altermagnet": false, "largest_spin_moment_within_a_sphere_μB": 1.17}, "structure": {"cell": {"a": 6.263, "c": 3.618}, "sites": [["Ti", "3f", 0.4211, 0, 0], ["Co", "3g", 0.7522, 0, 0.5], ["Ge", "1a", 0, 0, 0], ["Ge", "2d", "1/3", "2/3", 0.5]], "relaxed_in": "r²SCAN", "starting_structure": "a calculated one from the Materials Project"}, "ground_state": {"method": "r²SCAN", "program": "dft", "energy_above_hull_meV_per_atom": 0, "magnetic_order": "antiferromagnetic"}, "notes_on_the_results": {"notes": ["In the calculated order, spins are parallel out to 2.69 Å, and opposed in all of the Co–Co pairs at 3.62 Å and in none at 4.16 Å. The real crystal's pattern can be another.", "It isn't an altermagnet, since a translation takes one spin's atoms to the other's, which makes the two spins' bands the same at every k-point. None of the orders that were searched is one."]}}